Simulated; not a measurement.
{"formula": "AgSb2F12", "space_group": "P-1", "property": "core-level shift in X-ray photoemission", "of": {"line": "F 1s", "reference": "LiF, in space group 225"}, "method": {"name": "r²SCAN without spin–orbit coupling, with a core electron taken out of one atom in a supercell of 60 atoms, and the valence electrons relaxed (ΔSCF). Our own script subtracts the reference crystal's result", "program": "VASP 6.6.1, with our DFT code and pydefect 0.10.1 for a charged supercell's images", "known_error": "We have set no line of F against a measurement. Counted from the valence band's top, O's line in four ionic oxides came out 1.1 to 1.4 eV too high in our tests, and any such error in the reference's line makes this shift too low, unless this crystal shares it."}, "notes": ["The spins were started in the crystal's antiferromagnetic order. The reference, LiF, is calculated with no moments allowed, so any shift includes what the moments themselves do.", "The hole leaves the supercell charged. The screening part includes a correction of +0.86 eV for its periodic images, with the electrons' permittivity of 2.3 to 2.8 that our DFT code gives in PBEsol+U.", "Counted from the valence band's top, as the known error's measurements of such crystals are too, a shift tells as much of that top as of the atom's charge. Counted from the Fermi level, as most spectra are, the line would lie higher by up to that top's real distance from the conduction band. The top is r²SCAN's, whose error differs between kinds of state, so a small shift between two crystals with unlike tops may be the functional's.", "The reference is counted from its valence band's top, so the shift is higher than it would be from its Fermi level, by up to its gap. The reference's hole is corrected for its periodic images, and that is subtracted with it.", "The sites of F are numbered as the structure lists them, and a value without a site is the mean over its atoms.", "A positive shift is a higher binding energy than the reference's. The initial-state part is from the level's depth in the ground state, and the screening part is positive where the hole is screened less well than in the reference. Satellites, vibrations and surfaces are left out.", "The level's depth is from the crystal's own cell, and the screening part from two runs of the supercell with the same settings, with the hole and without. There the hole's atom is a species of its own, and the others may have softer PAW files.", "The reference was calculated at its measured structure.", "The remaining notes are on the crystal's structure and ground state.", "Without a U, the gap in r²SCAN+rVV10 of a compound with moments on an open d shell can be several times too narrow.", "r²SCAN+rVV10 can choose the wrong magnetic order, or give one to a crystal that really has none."], "caution": "The crystal's structure or ground state is in some doubt; see the notes after the results.", "structure": {"cell": {"a": 5.01, "b": 5.343, "c": 8.515, "alpha": 76.81, "beta": 89.74, "gamma": 68.05}, "sites": [["Ag", "1a", 0, 0, 0], ["Sb", "2i", 0.2392, 0.5262, 0.7273], ["F", "2i", 0.1507, 0.2515, 0.2742], ["F", "2i", 0.1736, 0.2762, 0.6274], ["F", "2i", 0.1991, 0.2896, 0.9352], ["F", "2i", 0.3068, 0.7428, 0.8704], ["F", "2i", 0.3091, 0.7527, 0.546], ["F", "2i", 0.3623, 0.6954, 0.2214]], "relaxed_in": "r²SCAN+rVV10", "starting_structure": "a measured one from the Crystallography Open Database"}, "values": {"binding_energy_shift_eV": 0.61, "initial_state_part_eV": 1.74, "screening_part_eV": -1.13, "binding_energy_shift_by_site_eV": {"F1": 0.36, "F2": 0.4, "F3": 0.97, "F4": 0.93, "F5": 0.33, "F6": 0.65}, "initial_state_part_by_site_eV": {"F1": 1.34, "F2": 1.34, "F3": 2.37, "F4": 2.38, "F5": 1.28, "F6": 1.7}, "screening_part_by_site_eV": {"F1": -0.98, "F2": -0.94, "F3": -1.4, "F4": -1.45, "F5": -0.95, "F6": -1.05}, "counted_from": "the valence band's top", "reference_counted_from": "the valence band's top"}, "ground_state": {"method": "r²SCAN+rVV10", "program": "our DFT code", "energy_above_hull_meV_per_atom": 0, "magnetic_order": "antiferromagnetic", "kind_of_order_is_decided_in_this_method": false}, "notes_on_the_results": {"notes": ["Only the shift is given, since we have no measured line of the reference to set a scale.", "The remaining notes are on the crystal's structure and ground state.", "Its volume ends 7% smaller than in the measured structure from which it began. The calculation leaves out thermal and zero-point expansion.", "The magnetic order is undecided, since the lowest states are too close to rank with confidence.", "The gap depends on the order: in r²SCAN+rVV10 and on the same k-points, another state, with a net moment of 1.0 μB per formula unit, has a gap that is 0.10 eV narrower."]}, "run_times": {"this_property": ["Our DFT code, PBEsol+U DFPT permittivity and Born charges with their ground state (30 atoms, 80 k-points, further k-points of its own for the field's response, spin-polarised): 2.1 min on 16 vCPUs (AMD EPYC).", "pydefect, image-charge correction, 2 runs: 2 s each on 4 vCPUs (AMD EPYC).", "Our DFT code, r²SCAN DFPT permittivity and Born charges with their ground state (2 atoms, 8×8×8 k-mesh, further k-points of its own for the field's response): 19 s on 4 vCPUs (Intel Xeon).", "Its runs, timed or not, include those on its reference."]}}